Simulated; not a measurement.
{"formula": "ZnMn2O4", "space_group": "I4_1/amd", "property": "relaxed structure and ground state", "method": {"name": "optB88-vdW", "program": "VASP 6.6.1", "in_general": "The crystal is relaxed with density functional theory in VASP, a plane-wave PAW code, using optB88-vdW, a nonlocal van der Waals functional, with spin. DFT starts from a learned potential's guess (PET-MAD or PET-OMat) where that lies near the starting structure, and from the starting structure too where the guess goes far. A few collinear magnetic orders are tried wherever a moment survives, and the relaxation keeps the starting symmetry unless such an order lowers it. All this is at 0 K, for perfectly ordered crystals, without zero-point energy, spin–orbit coupling or a Hubbard U. VASP gives the energies, forces and stresses, and our own optimiser moves the atoms and the cell, with the stress corrected for the finite cutoff.", "caveats": ["This functional's exchange is a GGA's, which makes a magnetic insulator's gap far too narrow, or closes it. In our test rev-vdW-DF2 gave NiCl₂ 1.0 eV, where HSE06 gave 4.2."]}, "notes": ["This functional's exchange is a GGA's, which makes a magnetic insulator's gap far too narrow, or closes it. In our test rev-vdW-DF2 gave NiCl₂ 1.0 eV, where HSE06 gave 4.2."], "structure": {"origin_choice": 2, "cell": {"a": 5.726, "c": 9.322}, "sites": [["Zn", "4a", 0, 0.75, 0.125], ["Mn", "8d", 0, 0, 0.5], ["O", "16h", 0, 0.0248, 0.2548]], "relaxed_in": "optB88-vdW", "starting_structure": "a measured one from the Crystallography Open Database", "before_relaxation": {"space_group": "I4_1/amd", "origin_choice": 2, "cell": {"a": 5.722, "c": 9.236}, "sites": [["Zn", "4a", 0, 0.75, 0.125], ["Mn", "8d", 0, 0, 0.5], ["O", "16h", 0, 0.023, 0.261]]}}, "values": {"volume_Å3_per_atom": 10.92, "density_g_per_cm3": 5.2, "formation_energy_eV_per_atom": -1.854, "band_gap_eV": 0.83, "least_direct_gap_eV": 0.93, "magnetic_order": "antiferromagnetic", "net_spin_moment_μB_per_formula_unit": 0.0, "largest_atomic_spin_moment_μB": 3.09}, "measured": ["Measured at an unlisted temperature: a = 5.722 Å and c = 9.236 Å (Annales de Chimie, page 301, 1972; COD 9012842). The relaxed volume is 1.1% larger. In the measured cell, the relaxed fractional coordinates put every atom within 0.06 Å of its measured place."], "notes_on_the_results": {"notes": ["Relaxed ZnMn₂O₄: space group I4_1/amd, 14 atoms in the primitive cell, 10.92 Å³ per atom, 5.20 g/cm³", "Neighbours: Zn has 4 O at 1.98 Å [ZnO₄ tetrahedron, angles 105 to 112°]. Mn has 6 O (4 at 1.93 and 2 at 2.29 Å) [MnO₆ octahedron, uneven bonds, angles 84 to 96°]. O has 3 Mn (2 at 1.93 and 1 at 2.29 Å) and 1 Zn at 1.98 Å. The shortest Mn–Mn distance is 2.86 Å, Zn–Mn 3.41 Å and Zn–Zn 3.69 Å.", "Formation energy: −1.854 eV per atom, from hcp Zn (space group P6_3/mmc), antiferromagnetic γ-Mn (space group I4/mmm, not its usual form) and O₂ molecules.", "Magnetism: antiferromagnetic, with no net moment. Spins are opposed in all of the Mn–Mn pairs at 2.86 Å and in half at 3.09 Å. The spins form alternating (110) layers, 2.0 Å apart. The moments within atomic spheres, whose radii are about 0.4 of each atom's shortest bond and so grow with it, are Mn ±3.09, O ±0.05 μB.", "This is the lowest state found from eight collinear starts. On the structure relaxed from parallel spins, rougher runs with fewer k-points give the states these energies in meV per Mn, by the share of Mn–Mn pairs that are opposed: this order (all at 2.87 Å, half at 3.10 Å and all at 5.50 Å), −112; all at 2.87 Å, half at 3.10 Å and none at 5.50 Å, −109; half at 2.87 Å, 3/4 at 3.10 Å and half at 5.50 Å, −85; half at 2.87 Å, half at 3.10 Å and half at 5.50 Å, −70; parallel, 0. With each relaxed and with the full k-points, this state lies 116 meV per Mn below parallel spins. The list leaves out further states, from −61 up.", "This order strains the crystal by up to 0.6%, which is averaged out in the structure above.", "Band gap (optB88-vdW): 0.83 eV, indirect, from the zone-boundary point k = (0.5, 0.5, 0) to a point near k = (0.5, 0.48, 0.47). The least direct gap is 0.93 eV, at a point near k = (0.49, 0.48, 0.46). Here k is in the reciprocal axes of the conventional cell."]}, "run_times": {"this_calculation": ["VASP, optB88-vdW single point, 8 runs (14 atoms, spin-polarised): from 62 s (32 k-points, light settings) to 3.4 min (128 k-points) on 16 vCPUs, summing to 15 min.", "VASP, optB88-vdW single point, 4 runs (28 atoms, 32 k-points, spin-polarised, light settings): 2.5 to 3.4 min each on 32 vCPUs, summing to 12 min.", "The learned potential PET-OMat, finite-difference Hessian to precondition DFT's relaxation, 2 runs (14 atoms): 10 to 13 s each on 4 vCPUs (AMD EPYC).", "VASP, optB88-vdW relaxation, 2 runs (14 atoms, 75 k-points, spin-polarised): 6.3 min (3 steps) and 6.4 min (4 steps) on 16 vCPUs (AMD EPYC).", "VASP, optB88-vdW single point with band energies (14 atoms, 128 k-points, bands at 273 k-points, spin-polarised): 19 min on 16 vCPUs (AMD EPYC).", "Together these used 19 vCPU-hours."]}}